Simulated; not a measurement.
{"formula": "Ga3Sn", "space_group": "Fm-3m", "property": "Mössbauer parameters", "of": {"nucleus": "119Sn"}, "method": {"name": "r²SCAN", "program": "dft", "known_error": "In our tests its isomer shifts missed 27 measured ones by 0.12 mm/s on average, and its splittings were typically a quarter off, and too large for tin(II)."}, "notes": ["The parameters are for atoms at rest. Velocities are for the γ ray of 23.87 keV.", "The isomer shift is against CaSnO₃ or SnO₂, from the density at the nucleus by a straight line that is fitted to the measured shifts of 27 sites. How well it ranks similar crystals hasn't been tested.", "The values leave out spin–orbit coupling.", "The remaining notes are on the crystal's structure and ground state.", "r²SCAN puts grey tin, the reference for Sn, about 0.1 eV per atom too far below white tin, the metal (against the real difference in Mehl et al., arXiv:2010.07168). So a metal's formation energy can be about 0.1 eV too high for each Sn atom, as our fit to measured intermetallics also finds, with a wide scatter. That changes its energy above the hull only where elemental Sn is a competing phase."], "values": {"sites": {"Sn": {"isomer_shift_mm_per_s": 2.65, "quadrupole_splitting_mm_per_s": 0}}}, "structure": {"cell": {"a": 6.92}, "sites": [["Ga", "4a", 0, 0, 0], ["Ga", "8c", 0.25, 0.25, 0.25], ["Sn", "4b", 0.5, 0.5, 0.5]], "relaxed_in": "r²SCAN", "starting_structure": "a calculated one from the Alexandria database"}, "ground_state": {"method": "r²SCAN", "program": "dft", "energy_above_hull_meV_per_atom": 220, "magnetic_order": "none"}, "notes_on_the_results": {"notes": ["By Löwdin's projections, Sn's valence shell holds 1.43 s and 2.23 p electrons. These counts move charge from anions to cations, so they compare only between sites with like neighbours, and to about 0.03 electron. In a few test crystals an s electron was worth about +3.6 mm/s of shift, and a p electron −0.4.", "The remaining notes are on the crystal's structure and ground state.", "Another structure of this formula, one from the Materials Project in space group I4/mmm, lies 21 meV per atom below the crystal."]}, "run_times": {"this_property": ["r²SCAN single point with electric field gradients, 2 runs (4 atoms): 17 s (17×17×17 k-mesh) and 30 s (23×23×23 k-mesh) on 4 vCPUs (Intel Xeon).", "r²SCAN single point (4 atoms, 14×14×14 k-mesh): 15 s on 4 vCPUs (Intel Xeon).", "Together these used 4.1 vCPU-minutes."]}}